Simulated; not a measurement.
{"formula": "V2MoTe2Se4", "space_group": "P3m1", "property": "magnetic moments under pressure", "method": {"name": "r²SCAN+rVV10, from cells of slightly less and more volume with the shape and atoms relaxed, at 0 K", "program": "dft", "known_error": "In our tests of r²SCAN on three strongly magnetic metals, the net moment's fall with pressure was within 12% of the measured one in two of them, but three times too small in YFe₂, and in 29 crystals whose d ln m/d ln V was 1 or more, another meta-GGA found no magnetic order in half, and typically differed by a factor of two in the rest."}, "notes": ["Its molecules, chains or layers are only weakly bound to one another, so the modulus, and any slope per GPa, is rough.", "The values leave out spin–orbit coupling.", "The remaining notes are on the crystal's structure and ground state.", "Without a U, r²SCAN+rVV10 can turn an insulating sulfide or selenide with moments into a metal, as r²SCAN did GaV₄S₈ in our tests, though most such metals had no gap in HSE06 either.", "r²SCAN+rVV10 can give a metal moments that are too large, or that the real one lacks, and can choose the wrong order."], "caution": "Some of these results are doubtful; see the notes after them.", "structure": {"cell": {"a": 3.407, "c": 20.545}, "sites": [["V", "1a", 0, 0, 0], ["V", "1b", "1/3", "2/3", 0.3097], ["Mo", "1a", 0, 0, 0.6396], ["Te", "1b", "1/3", "2/3", 0.5495], ["Te", "1b", "1/3", "2/3", 0.7296], ["Se", "1a", 0, 0, 0.2336], ["Se", "1a", 0, 0, 0.3858], ["Se", "1b", "1/3", "2/3", 0.0762], ["Se", "1b", "1/3", "2/3", 0.9239]], "relaxed_in": "r²SCAN+rVV10", "starting_structure": "a calculated one from the Alexandria database"}, "values": {"log_moment_slope_with_log_volume": 0.47, "hydrostatic_bulk_modulus_GPa": 30.2}, "ground_state": {"method": "r²SCAN+rVV10", "program": "dft", "energy_above_hull_meV_per_atom": 111, "magnetic_order": "ferrimagnetic", "kind_of_order_is_decided_in_this_method": false}, "notes_on_the_results": {"notes": ["With 2% less and more volume (steps of 0.02 in ln V), and the shape and atoms relaxed, in the same magnetic order, the pressure changes by +0.67 and −0.53 GPa, which is a bulk modulus of 30.2 GPa. Each 1% of volume changes a by 0.15% and c by 0.70%.", "The integral of the spin density's size, which is 0.36 μB per atom, changes by −0.98% when squeezed and by +0.92% when stretched, so d ln m/d ln V is 0.47.", "Its elastic constants didn't settle whether the structure is mechanically stable, and these results are for it with its symmetry kept.", "The remaining notes are on the crystal's structure and ground state.", "The magnetic order is undecided, since the lowest states are too close to rank with confidence. Its opposed V moments are equal, as in an antiferromagnet, and it counts as ferrimagnetic only because no symmetry relates their sites."]}, "run_times": {"this_property": ["r²SCAN+rVV10 relaxation in a fixed cell, 7 runs (9 atoms, 450 k-points, spin-polarised): from 21 s (3 steps) to 86 s (4 steps) on 16 vCPUs, summing to 5.4 min."]}}